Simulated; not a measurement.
{"formula": "Ba2Bi2O2Te3", "space_group": "C2/m", "property": "relaxed structure and formation energy", "method": {"name": "r²SCAN+rVV10", "program": "dft", "known_error": "On compounds with a large volume per atom in our tests, it missed measured formation enthalpies by 0.06 eV per atom and volumes by 1.7% on average. Its competing phases and elements may have used any of our builds. Put on one zero, their energies agreed within 0.13 meV per atom in nine of ten, but about one magnetic run in fifty ended in another state."}, "notes": ["A learned potential took the relaxation's first steps, and DFT finished it. No distortion of lower symmetry was looked for, except any that an order of spins or orbitals brings, so the crystal may be unstable against one.", "The values with spin–orbit coupling rest on a further run, with no atom moved. All the others leave it out. In our tests on four compounds of Pb, formation energies lay 0.12 eV per atom below measured enthalpies on average without the coupling, and 0.03 below with it.", "The hull is built from a list of measured and predicted phases of these elements, in the same method. Most of those were relaxed by a learned potential and then loosely by DFT, which in a few left the potential's cell as it was.", "Without spin–orbit coupling, which lowers free atoms of Tl, Pb, Bi and Po, the cohesive energy is too high.", "A label such as Te1 counts that element's sites, in the structure's order.", "Our list of phases has no other structure of this formula, so none was compared.", "Without spin–orbit coupling, the gap in r²SCAN+rVV10 of a compound of Pb, Bi or Po can be far wider than the real one, as it is in PbTe and Bi₂Te₃.", "With spin–orbit coupling a gap in r²SCAN+rVV10 is usually too narrow, so it needn't be nearer the real one than the gap without."], "values": {"formation_energy_eV_per_atom": -1.583, "energy_above_hull_meV_per_atom": 0, "cohesive_energy_eV_per_atom": 4.11, "band_gap_eV": 1.5, "gap_is_direct": false, "least_direct_gap_eV": 1.54, "density_g_per_cm3": 6.82, "volume_Å3_per_atom": 29.97, "magnetic_order": "none", "formation_energy_with_spin_orbit_eV_per_atom": -1.518, "band_gap_with_spin_orbit_eV": 0.83, "least_direct_gap_with_spin_orbit_eV": 0.83, "dimensions_of_bonding": 3, "is_polar": false, "nearest_neighbours_Å": {"Bi–O": 2.11, "Ba–O": 2.63, "Bi–Te": 3.1}, "neighbours": {"Ba": "3 O at 2.63 Å and 5 Te (1 at 3.49, 2 at 3.79 and 2 at 3.81 Å) [BaO₃Te₅ square antiprism; 1 more Te at 4.55 Å]", "Bi": "1 O at 2.11 Å and 5 Te (2 at 3.10, 2 at 3.18 and 1 at 3.71 Å)", "O": "1 Bi at 2.11 Å and 3 Ba at 2.63 Å", "Te1": "4 Bi at 3.18 Å and 2 Ba at 3.49 Å", "Te2": "3 Bi (2 at 3.10 and 1 at 3.71 Å, the nearest two 90° apart) and 4 Ba (2 at 3.79 and 2 at 3.81 Å)"}, "shortest_distances_of_other_pairs_Å": {"Ba–Bi": 3.89}, "lowest_mixture_of_other_formulas": [{"formula": "Ba2Bi2O5", "space_group": "P2_1/c", "share_of_atoms": 0.4, "formation_energy_eV_per_atom": -2.157, "structure_is_from": "the Materials Project"}, {"formula": "Bi2Te3", "space_group": "R-3m", "share_of_atoms": 0.333, "formation_energy_eV_per_atom": -0.268, "structure_is_from": "the Materials Project"}, {"formula": "BaTe", "space_group": "Fm-3m", "share_of_atoms": 0.267, "formation_energy_eV_per_atom": -2.114, "structure_is_from": "the Materials Project"}], "energy_above_that_mixture_meV_per_atom": -67}, "structure": {"cell": {"a": 14.518, "b": 4.378, "c": 9.961, "beta": 121.57}, "sites": [["Ba", "4i", 0.1124, 0, 0.4072], ["Bi", "4i", 0.3136, 0, 0.8603], ["O", "4i", 0.3126, 0, 0.648], ["Te", "2a", 0, 0, 0], ["Te", "4i", 0.3637, 0, 0.2655]], "relaxed_in": "r²SCAN+rVV10", "before_relaxation": {"source": "a calculated one, made by putting other elements into a structure from the Materials Project or the Crystallography Open Database and relaxing it with the learned potential PET-OMat", "space_group": "C2/m", "cell": {"a": 14.791, "b": 4.459, "c": 10.245, "beta": 122.5}, "sites": [["Ba", "4i", 0.1123, 0, 0.4049], ["Bi", "4i", 0.3139, 0, 0.8578], ["O", "4i", 0.3125, 0, 0.647], ["Te", "2a", 0, 0, 0], ["Te", "4i", 0.3598, 0, 0.2612]]}}, "notes_on_the_results": {"notes": ["Through its 3 O and 5 Te, Ba shares faces with 3 Ba and 1 Bi, edges with 4 Ba and 5 Bi, and corners with 1 Ba and 6 Bi. Through its 1 O and 5 Te, Bi shares a face with 1 Ba, edges with 5 Ba and 5 Bi, and corners with 6 Ba and 2 Bi (Bi–Te–Bi 180°).", "The formation energy is relative to bcc Ba, rhombohedral Bi, O₂ molecules and trigonal Te.", "The relaxed crystal is itself among the listed phases, one built by analogy with a form of Ba₂Bi₂O₂Se₃.", "No moments survive from a start with parallel spins.", "The band gap is indirect, from a point near k = (0.04, 0.23, 0.46) to the zone-boundary point k = (1, 0, 0). The least direct gap lies at the zone-boundary point k = (1, 0, 0). Here k is in the reciprocal axes of the conventional cell."]}, "run_times": {"relaxation_and_ground_state": ["The learned potential PET-MAD, first guess at the structure, which DFT may not use (9 atoms): 12 s on 4 vCPUs (AMD EPYC).", "r²SCAN+rVV10 single point, 3 runs (9 atoms): from 8 s (24 k-points) to 19 s (144 k-points) on 4 vCPUs (AMD EPYC), summing to 45 s.", "r²SCAN+rVV10 relaxation (9 atoms, 48 k-points, 6 steps): 12 s on 16 vCPUs (AMD EPYC).", "r²SCAN+rVV10 single point with band energies (9 atoms, 48 k-points, bands at 86 k-points): 9 s on 16 vCPUs (AMD EPYC).", "r²SCAN+rVV10 single point with band energies, 2 runs (9 atoms, 48 k-points): 17 s (bands at 36 k-points) and 19 s (bands at 15 k-points) on 4 vCPUs (AMD EPYC).", "r²SCAN+rVV10+SOC single point with band energies, 2 runs (9 atoms, 24 k-points): 11 s (with a search for the band edges over many further k-points) and 12 s (bands at 11 k-points) on 16 vCPUs (AMD EPYC).", "Together these used 18 vCPU-minutes."]}}